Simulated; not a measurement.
{"material": "amorphous Al₆₂Y₃₈ oxide", "nominal_atomic_percent": {"Al": 24.8, "O": 60.0, "Y": 15.2}, "how_its_cells_were_made": "The learned potential PET-MAD-S 1.6 cooled 6 melts of about 100 atoms (starting temperature 3200 to 4100 K) at 70 to 91 K/ps, with its pressure corrected to DFT's, to 45% of their starting temperature, and then to 300 K in a few ps. VASP, in r²SCAN+rVV10 without spin, then relaxed each glass's atoms and volume at 0 K. Springs kept the hot anions from pairing. So fast a quench leaves more disorder than a real glass has, and the composition may really crystallise or unmix.", "cell": "Number 6 of 6. One cell's values scatter about the glass's.", "atoms_in_the_cell": {"Al": 25, "O": 60, "Y": 15}, "structure": {"method": "A learned potential's quench, last relaxed in r²SCAN+rVV10 by our DFT code.", "cubic_cell_side_angstrom": 10.805, "positions_angstrom": {"Al": [[10.35, 0.15, 5.71], [5.44, 0.12, 9.16], [8.29, 5.84, 2.68], [6.17, 4.59, 4.64], [8.71, 5.87, 5.89], [9.49, 2.99, 7.03], [4.67, 9.02, 1.65], [1.07, 2.81, 8.44], [2.55, 7.46, 7.26], [8.13, 7.83, 8.52], [5.36, 9.86, 6.13], [10.29, 7.41, 3.55], [7.37, 2.82, 1.68], [1.52, 8.82, 2.68], [4.92, 1.06, 0.83], [0.51, 4.41, 3.37], [2.74, 8.11, 10.17], [7.77, 8.48, 1.87], [0.45, 8.13, 6.0], [9.03, 3.39, 10.11], [0.74, 4.99, 6.57], [0.76, 3.47, 0.68], [8.11, 0.25, 7.92], [1.16, 2.44, 4.98], [8.04, 0.31, 0.03]], "O": [[7.82, 3.15, 6.46], [7.84, 6.86, 7.02], [9.83, 7.14, 5.31], [8.53, 10.02, 1.35], [3.3, 1.78, 1.57], [9.29, 10.68, 4.37], [6.73, 7.28, 9.39], [9.72, 7.87, 9.27], [0.95, 8.29, 4.3], [4.82, 10.68, 2.15], [7.42, 4.56, 1.85], [5.68, 4.83, 6.32], [5.06, 5.0, 8.89], [1.18, 0.66, 5.31], [8.55, 7.9, 3.36], [9.27, 1.09, 6.8], [6.67, 1.14, 8.35], [8.34, 2.07, 0.32], [4.75, 10.05, 7.79], [1.36, 1.01, 8.55], [3.26, 8.49, 2.71], [1.97, 4.37, 7.74], [1.6, 4.27, 2.0], [4.1, 2.39, 7.14], [0.5, 2.82, 6.58], [6.06, 8.18, 2.33], [10.07, 5.65, 3.04], [9.06, 0.06, 9.42], [1.36, 4.69, 4.92], [6.32, 10.81, 10.71], [5.86, 2.97, 4.12], [8.22, 1.94, 2.87], [4.11, 0.93, 9.99], [1.58, 9.45, 10.17], [0.27, 1.81, 0.85], [10.17, 9.42, 6.55], [8.23, 6.89, 1.12], [4.38, 5.14, 0.74], [7.75, 9.36, 7.7], [10.15, 4.45, 0.22], [1.76, 6.69, 10.59], [3.43, 7.27, 8.72], [0.2, 7.92, 1.96], [5.86, 8.21, 5.69], [10.06, 2.98, 8.74], [1.81, 9.05, 7.06], [7.58, 4.15, 9.54], [10.78, 2.73, 3.72], [5.73, 2.56, 1.21], [0.99, 6.7, 6.94], [3.94, 10.3, 5.23], [4.7, 5.31, 3.89], [1.81, 3.23, 10.07], [4.17, 8.72, 0.07], [6.79, 10.68, 5.63], [2.85, 2.56, 4.44], [3.61, 6.68, 6.12], [1.38, 10.53, 2.36], [7.7, 5.5, 4.42], [9.8, 4.76, 6.63]], "Y": [[5.51, 6.73, 7.58], [8.08, 8.86, 5.45], [3.14, 0.54, 3.46], [4.46, 7.42, 4.22], [2.94, 0.46, 7.04], [6.13, 3.29, 7.95], [6.41, 5.6, 10.75], [4.07, 3.74, 2.32], [3.57, 4.13, 5.92], [10.43, 6.71, 0.21], [3.09, 5.1, 9.79], [10.02, 0.79, 2.46], [7.49, 1.68, 4.83], [2.03, 0.79, 0.02], [0.06, 9.75, 8.72]]}}, "density": {"method": "The volume that VASP's r²SCAN+rVV10 gave after the learned potential's quench.", "known_error": "It was 4% from the measured density (root mean square) in 45 oxide glasses and dense films.", "g_per_cm3": 3.91}, "thermal_conductivity": {"method": "Calculated by the harmonic theory of Allen and Feldman, in r²SCAN+rVV10 without spin, by our plane-wave PAW DFT code. That relaxed the cell's atoms again at its volume, to 0.003 eV/Å, and found its force constants by perturbation theory, at 500 eV and Γ. They were interpolated to 4×4×4 wavevectors, with the long-ranged forces of the Born charges. A mode's diffusivity sums its couplings to the others by the heat flux, and we gave that sum's delta function a Gaussian's standard deviation of 1.3 meV, which is four spacings of the lower half of the modes. The modes have Bose–Einstein statistics, and the structure is frozen at every temperature. Anharmonicity, the long free paths of sound waves, any electrons' heat and a film's interfaces are left out.", "known_error": "It usually reads low, and it failed its check on films. For about 55 bulk oxide glasses at room temperature, it gave a median 0.8 of the measured value, and 0.65 to 1.1 for eight in ten. About a quarter of those were measured as diffusivities, which we multiplied by our own heat capacities. For 19 oxide and nitride films the median was 0.8 too, but that range was 0.5 to 1.6, and it predicted the changes between one laboratory's films no better than assuming none. In–Zn and In–Ga–Zn oxides read 0.45 to 0.75, and no oxide of Hf or Zr could be checked. Other temperatures are nearly unchecked, and the cold values can be much lower still, as Si₃N₄'s was at 100 K.", "at_300_k_w_per_m_k": 1.01, "along_x_y_and_z_at_300_k_w_per_m_k": [1.02, 0.967, 1.04], "by_temperature_w_per_m_k": {"100 K": 0.467, "150 K": 0.672, "200 K": 0.822, "250 K": 0.93, "300 K": 1.01, "400 K": 1.11, "500 K": 1.17, "600 K": 1.2}}, "dielectric_response": {"method": "Perturbation theory in r²SCAN+rVV10 by our DFT code, on a shifted 2×2×2 mesh, with the ions' part from the harmonic modes at Γ. One soft mode can dominate that part in a cell.", "known_error": "These weren't themselves checked against measurements. In 356 oxide cells both constants were a median 2% above those of a method in VASP, whose static constant erred by about 25% against measured oxides. That one was 1.6 to 1.8 times too high for five of nine films with much La or Zr, and only 0.4 to 0.6 of the four highest measured constants, those of Nb₂O₅, SrTa₂O₆, LaLuO₃ and a bismuth borate.", "electronic_dielectric_constant": 3.17, "static_dielectric_constant": 11.4, "mean_born_charges_e": {"Al": 2.68, "O": -2.02, "Y": 3.63}}, "run_times": ["r²SCAN+rVV10 relaxation, perturbation theory with a field and Allen–Feldman sums in our DFT code (100 atoms): 517 s on 16 vCPUs (AMD EPYC)."]}